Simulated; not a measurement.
{"formula": "Ga2Sn2S5", "space_group": "Pna2_1", "property": "relaxed structure and ground state", "method": {"name": "PBE0", "program": "dft", "in_general": "The crystal is relaxed with density functional theory in a plane-wave PAW code, using PBE0, a hybrid functional with a quarter of exact exchange, with spin. DFT starts from a learned potential's guess (PET-MAD or PET-OMat) where that lies near the starting structure, and from the starting structure too where the guess goes far. A few collinear magnetic orders are tried wherever a moment survives, and the relaxation keeps the starting symmetry unless such an order lowers it. All this is at 0 K, for perfectly ordered crystals, without zero-point energy, spin–orbit coupling, a Hubbard U or long-range dispersion forces. Here r²SCAN relaxes each crystal first and searches its magnetic orders. PBE0 then relaxes it again on a coarser k-mesh, and its energy is corrected to the usual mesh by the change that r²SCAN shows between the two. In HSE06, where we tested it, that leaves an error of about 2 meV per atom in an insulator, and up to 20 in a metal. Where both functionals give a crystal no moments and a gap of over 0.15 eV, and r²SCAN shows that the coarser mesh displaces its structure, that is corrected in the same way.", "caveats": ["Here k is in the reciprocal axes of the conventional cell. PBE0 is meant for wide gaps. In our tests, those that it put under 5 eV were 0.5 eV too wide on average, though ZnO's and AgCl's were a little too narrow."]}, "structure": {"cell": {"a": 12.597, "b": 6.346, "c": 11.003}, "sites": [["Ga", "4a", 0.1817, 0.1556, 0], ["Ga", "4a", 0.231, 0.6482, 0.166], ["Sn", "4a", 0.0205, 0.449, 0.5265], ["Sn", "4a", 0.0372, 0.0462, 0.296], ["S", "4a", 0.0069, 0.1441, 0.0593], ["S", "4a", 0.0604, 0.6463, 0.2409], ["S", "4a", 0.1727, 0.9845, 0.8153], ["S", "4a", 0.2129, 0.4903, 0.641], ["S", "4a", 0.2277, 0.4959, 0.9805]], "relaxed_in": "PBE0", "starting_structure": "a measured one from the Crystallography Open Database", "before_relaxation": {"space_group": "Pna2_1", "cell": {"a": 12.41, "b": 6.22, "c": 10.88}, "sites": [["Ga", "4a", 0.1804, 0.145, 0], ["Ga", "4a", 0.2321, 0.6374, 0.1695], ["Sn", "4a", 0.0212, 0.4455, 0.527], ["Sn", "4a", 0.0452, 0.0508, 0.3004], ["S", "4a", 0.0031, 0.138, 0.0578], ["S", "4a", 0.0595, 0.6377, 0.246], ["S", "4a", 0.1711, 0.964, 0.8156], ["S", "4a", 0.2142, 0.4879, 0.6471], ["S", "4a", 0.2271, 0.4934, 0.9778]]}}, "values": {"volume_Å3_per_atom": 24.43, "density_g_per_cm3": 4.06, "formation_energy_eV_per_atom": -0.661, "band_gap_eV": 3.02, "least_direct_gap_eV": 3.09, "magnetic_order": "none"}, "measured": ["Measured at an unlisted temperature: a = 12.410 Å, b = 6.220 Å and c = 10.880 Å (Acta Crystallographica C 39, 814, 1983; COD 2020143). The relaxed volume is 4.7% larger. In the measured cell, the relaxed fractional coordinates put every atom within 0.13 Å of its measured place."], "notes_on_the_results": {"notes": ["Relaxed Ga₂Sn₂S₅: space group Pna2_1, 36 atoms in the primitive cell, 24.43 Å³ per atom, 4.06 g/cm³", "Neighbours: Ga1 and Ga2 have 4 S at 2.25 to 2.31 Å [GaS₄ tetrahedron, angles 101 to 118°]. Sn1 and Sn2 have 4 S (3 at 2.63 to 2.74 and 1 at 3.19 Å) [SnS₄, all to one side, with angles of 74 to 160°; more S from 3.42 Å]. S1 has 1 Ga at 2.30 Å and 3 Sn (1 at 2.63, 1 at 2.70 and 1 at 3.19 Å). S2 has 1 Ga at 2.30 Å and 2 Sn at 2.63 and 2.64 Å. S3 and S4 have 2 Ga at 2.29 to 2.31 Å (110 to 113° apart) and 1 Sn at 2.66 to 2.74 Å. S5 has 2 Ga at 2.25 and 2.26 Å (109° apart) and 1 Sn at 3.19 Å. The shortest Ga–Sn distance is 3.57 Å, Sn–Sn 3.61 Å and Ga–Ga 3.67 Å.", "Formation energy: −0.661 eV per atom, from α-Ga (space group Cmce), grey Sn (space group Fd-3m) and orthorhombic S₈ (space group Fddd).", "Magnetism: no moments.", "r²SCAN had relaxed the crystal to 24.22 Å³ per atom.", "Band gap (PBE0): 3.02 eV, indirect, from a point near k = (0, 0.15, 0) to a point near k = (0.5, 0.34, 0.1). The least direct gap is 3.09 eV, at a point near k = (0, 0.27, 0). On this structure r²SCAN's gap is 2.03 eV, and its least direct gap is 2.11 eV. Here k is in the reciprocal axes of the conventional cell. PBE0 is meant for wide gaps. In our tests, those that it put under 5 eV were 0.5 eV too wide on average, though ZnO's and AgCl's were a little too narrow."]}, "run_times": {"this_calculation": ["The learned potential PET-MAD, first guess at the structure, which DFT may not use (36 atoms): 17 s on 4 vCPUs (AMD EPYC).", "r²SCAN single point, 3 runs (36 atoms): from 21 s (12 k-points, spin-polarised) to 32 s (54 k-points) on 16 vCPUs, summing to 75 s.", "r²SCAN single point (36 atoms, 12 k-points): 37 s on 4 vCPUs (Intel Xeon).", "r²SCAN relaxation (36 atoms, 12 k-points, 6 steps): 23 s on 16 vCPUs (AMD EPYC).", "PBE0 relaxation (36 atoms, 12 k-points, 7 steps): 2.9 min on 32 vCPUs (Intel Xeon).", "r²SCAN single point with band energies, 3 runs (36 atoms, 12 k-points): from 29 s (bands at 27 k-points) to 45 s (bands at 31 k-points) on 16 vCPUs, summing to 1.9 min.", "PBE0 single point with band energies (36 atoms, 8 k-points, bands at 4 k-points): 73 s on 32 vCPUs (AMD EPYC).", "Together these used 3.2 vCPU-hours."]}}